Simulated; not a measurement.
{"material": "Hf(0001) on HfO₂(210) (polar orthorhombic hafnia structure)", "family": "metal films on oxides and halides", "design": {"metal": "Hf(0001)", "substrate": "o-HfO2(210)"}, "interface": "Hf(0001) on HfO₂(210) (polar orthorhombic hafnia structure)", "metal_structure": "hcp", "model": "A clean film on a clean face, at 0 K. It is strained to a common cell with at least six of its atoms to a layer, and never to a smaller one or a multiple of that, even where the two lattices match, so it usually meets the face at many different sites. The work of adhesion is the work to part them, or twice the metal's surface energy if that is less. The contact angle follows from it by the Young–Dupré equation.", "method": "r²SCAN+rVV10 with PAW at 450 eV, in the DFT code. The learned potential PET-MAD searched for the face's reconstruction and the film's placing, and DFT relaxed the lowest that it found, with the ceramic's lower half held and the film's outer layers rigid. There is no dipole correction. Each material's crystal and surface energy, and an insulator's band edges, were calculated once beforehand, and aren't among this design's timed runs.", "check_against_measurements": {"summary": "The work of adhesion was compared with published wetting, mostly read at second hand (Harding 1970, Ogino 1973, Li 1992, Gladkikh 2015, and others). Nearly all is of liquid drops, whose works were divided by 0.78, the median ratio of the liquids' measured tensions to the calculated surface energies. On 46 pairs, changes were 0.73 J/m² off, against 0.84 for predicting none, but changes of substrate alone were no better than predicting none, and Fe, Co and Ni on silica came out about 1 J/m² too low. So the least change is supported only for a change of metal. A single contact angle, fitted to all pairs, does better, at 0.60. Pairs that reacted in the laboratory were left out, though some are allowed here, such as Ti on MgO. The angle was not scored, and the height and the barrier are unchecked. Three pairs that were found later, on Y₂O₃ and BaTiO₃, were missed by 0.4 to 0.6 J/m², and leave those figures nearly as they are. Only 16 of the listed crystals were compared, so the rest are unchecked, as are films of Sb, Bi and compounds.", "properties": {"work of adhesion": {"bar": "missed, with an error in a change of 0.73 J/m² where at most 0.45 was allowed, and 73% of signs right where 80% were needed", "least_change_taken_as_resolved": "0.8 J/m²"}}, "failed": {"a work of adhesion's change between two substrates": "an error in a change of 0.68 J/m², against a bar of 0.45 and 0.60 for predicting no change"}}, "known_limit": "The work to part is the strained film's, while the metal's surface energy is the unstrained one. The contact angle, the cap on the work of adhesion and any interface energy therefore mix the two, and may be biased where the strain changes the film's area by over 5%, as it does in this cell. The size of that bias wasn't calculated.", "work_of_adhesion_J_per_m2": 2.08, "work_to_part_J_per_m2": 2.08, "work_to_part_before_sides_relax_J_per_m2": 3.3, "work_to_part_by_PET_MAD_J_per_m2": 1.86, "given_back_as_sides_relax_J_per_m2": {"film": 0.5, "ceramic": 0.72}, "contact_angle_degrees": 92, "metal_surface_energy_J_per_m2": 2.17, "ceramic_surface_energy_mean_of_both_faces_J_per_m2": 1.91, "first_layer_above_highest_ceramic_atom_angstrom": 1.4, "first_layer_to_nearest_ceramic_atom": {"Hf–O": {"least_angstrom": 2.05, "mean_angstrom": 2.43, "film_atoms": 12, "film_atoms_near_the_least": 8, "near_means_within_angstrom": 0.35}, "Hf–Hf": {"least_angstrom": 2.86, "mean_angstrom": 3.14, "film_atoms": 12, "film_atoms_near_the_least": 7, "near_means_within_angstrom": 0.35}}, "in_the_top_angstrom_of_a_cell_of_the_bare_face": "4 O and 2 Hf", "area_angstrom2": 114.2, "film_principal_strains": [0.0557, 0.0255], "angle_as_laid_between_film_shortest_in_plane_bond_and_face_shortest_repeat_degrees": 0.0, "k_mesh": [3, 2, 1], "electron_barrier_with_HSE06_edges_eV": 1.62, "ceramic_HSE06_gap_on_its_mesh_eV": 6.14, "barrier_range_over_the_middle_atoms_eV": 0.64, "barrier_definition": "The bulk's HSE06 conduction edge, lined up on the electrostatic potential at the slab's middle atoms, less the slab's r²SCAN+rVV10 Fermi level. The range is the span of those atoms' line-ups. That span is between single sites of a thin, relaxed slab, and isn't the mean's error. In 173 test designs the innermost atoms alone moved the mean by at most about 0.25 eV.", "bulk_HSE06_and_r2SCAN_edges_seconds_on_16_CPUs": 103, "crystals": ["HfO₂ is indexed in Pca21, with a = 5.230 Å, b = 5.018 Å, c = 5.045 Å, as DFT relaxed it. It started from the Materials Project's entry mp-685097, which PET-MAD relaxed first."], "structure_relaxed_by_PET_MAD": {"cell_angstrom": [[0.0, 10.09, 0.0], [-11.317, 0.0, 0.0], [0.0, 0.0, 29.099]], "elements": ["O", "O", "Hf", "Hf", "Hf", "Hf", "O", "O", "O", "O", "O", "O", "O", "O", "O", "O", "O", "O", "Hf", "Hf", "Hf", "Hf", "O", "O", "O", "O", "Hf", "Hf", "Hf", "Hf", "O", "O", "O", "O", "O", "O", "O", "O", "O", "O", "O", "O", "Hf", "Hf", "Hf", "Hf", "O", "O", "O", "O", "Hf", "Hf", "Hf", "Hf", "O", "O", "O", "O", "O", "O", "O", "O", "O", "O", "O", "O", "Hf", "Hf", "Hf", "Hf", "O", "O", "O", "O", "Hf", "Hf", "Hf", "Hf", "O", "O", "O", "O", "O", "O", "O", "O", "O", "O", "O", "O", "Hf", "Hf", "Hf", "Hf", "O", "O", "Hf", "Hf", "Hf", "Hf", "Hf", "Hf", "Hf", "Hf", "Hf", "Hf", "Hf", "Hf", "Hf", "Hf", "Hf", "Hf", "Hf", "Hf", "Hf", "Hf", "Hf", "Hf", "Hf", "Hf", "Hf", "Hf", "Hf", "Hf", "Hf", "Hf", "Hf", "Hf", "Hf", "Hf", "Hf", "Hf", "Hf", "Hf", "Hf", "Hf", "Hf", "Hf", "Hf", "Hf", "Hf", "Hf", "Hf", "Hf"], "positions_angstrom": [[-1.118, 0.884, 5.508], [-1.118, 5.929, 5.508], [-11.105, 2.067, 6.302], [-11.105, 7.112, 6.302], [-5.376, 0.134, 6.146], [-5.376, 5.179, 6.146], [-6.917, 1.157, 5.5], [-6.917, 6.202, 5.5], [-3.79, 1.349, 6.277], [-3.79, 6.394, 6.277], [-3.675, 3.916, 6.505], [-3.675, 8.96, 6.505], [-9.489, 0.938, 6.467], [-9.489, 5.983, 6.467], [-9.478, 3.449, 6.583], [-9.478, 8.494, 6.583], [-6.132, 3.438, 6.861], [-6.132, 8.482, 6.861], [-7.842, 2.287, 6.874], [-7.842, 7.332, 6.874], [-2.191, 0.112, 7.008], [-2.191, 5.156, 7.008], [-0.951, 3.43, 7.223], [-0.951, 8.475, 7.223], [-5.636, 0.897, 7.959], [-5.636, 5.942, 7.959], [-4.301, 2.605, 7.928], [-4.301, 7.65, 7.928], [-9.731, 9.933, 8.193], [-9.731, 4.888, 8.193], [-0.27, 0.979, 8.012], [-0.27, 6.024, 8.012], [-8.145, 1.214, 8.583], [-8.145, 6.259, 8.583], [-8.065, 3.75, 8.79], [-8.065, 8.795, 8.79], [-2.804, 1.268, 8.686], [-2.804, 6.312, 8.686], [-2.764, 3.77, 8.994], [-2.764, 8.815, 8.994], [-10.512, 3.242, 9.258], [-10.512, 8.287, 9.258], [-1.077, 2.526, 9.221], [-1.077, 7.571, 9.221], [-6.578, 0.004, 9.523], [-6.578, 5.049, 9.523], [-5.469, 3.215, 9.529], [-5.469, 8.26, 9.529], [-9.997, 0.729, 10.22], [-9.965, 5.769, 10.313], [-8.822, 2.478, 10.267], [-8.83, 7.526, 10.251], [-2.959, 0.054, 10.521], [-2.964, 5.089, 10.535], [-4.856, 0.756, 10.576], [-4.873, 5.769, 10.592], [-1.295, 1.299, 10.897], [-1.294, 6.301, 10.829], [-1.256, 3.8, 11.156], [-1.231, 8.85, 11.078], [-7.312, 1.213, 11.037], [-7.322, 6.246, 11.154], [-7.216, 3.722, 11.308], [-7.264, 8.766, 11.188], [-3.735, 3.45, 11.902], [-3.736, 8.534, 11.737], [-5.605, 2.433, 11.579], [-5.578, 7.522, 11.511], [-11.023, 0.009, 11.801], [-11.05, 5.049, 11.85], [-9.787, 3.384, 11.846], [-9.807, 8.379, 11.844], [-3.079, 0.902, 12.598], [-3.064, 5.929, 12.552], [-1.896, 2.566, 12.73], [-1.92, 7.632, 12.643], [-7.518, 9.914, 12.83], [-7.41, 4.97, 12.967], [-9.289, 0.83, 12.815], [-9.288, 5.677, 13.233], [-5.938, 1.028, 13.198], [-5.781, 6.155, 13.356], [-5.902, 3.532, 13.514], [-5.902, 8.596, 13.272], [-0.401, 1.253, 13.382], [-0.428, 6.389, 13.266], [-0.335, 3.763, 13.666], [-0.365, 8.911, 13.626], [-8.323, 3.363, 14.688], [-8.409, 8.68, 14.207], [-9.999, 2.498, 13.7], [-10.072, 7.532, 13.724], [-4.334, 9.803, 13.591], [-4.252, 4.747, 13.638], [-2.741, 3.371, 14.625], [-3.0, 8.31, 14.218], [-17.33, 6.563, 15.62], [-20.25, 8.583, 16.215], [-11.568, 6.823, 16.338], [-14.592, 8.656, 16.205], [-17.197, 10.291, 16.322], [-20.451, 12.017, 16.365], [-11.682, 10.241, 15.407], [-14.609, 11.815, 16.14], [-17.643, 13.583, 15.73], [-20.242, 5.24, 15.962], [-11.969, 13.705, 15.825], [-14.835, 4.972, 16.388], [-15.523, 6.924, 18.562], [-18.247, 8.485, 18.505], [-21.029, 6.866, 18.64], [-12.568, 8.655, 18.474], [-15.411, 10.238, 18.678], [-18.355, 11.959, 18.521], [-21.163, 10.192, 18.619], [-12.54, 11.92, 18.364], [-15.57, 13.403, 18.578], [-18.215, 5.157, 18.385], [-21.236, 13.789, 18.508], [-12.707, 5.157, 18.535], [-17.399, 6.871, 21.085], [-20.229, 8.553, 21.085], [-11.741, 6.871, 21.085], [-14.57, 8.553, 21.085], [-17.399, 10.234, 21.085], [-20.229, 11.916, 21.085], [-11.741, 10.234, 21.085], [-14.57, 11.916, 21.085], [-17.399, 13.597, 21.085], [-20.229, 5.189, 21.085], [-11.741, 13.597, 21.085], [-14.57, 5.189, 21.085], [-15.513, 6.871, 23.599], [-18.342, 8.553, 23.599], [-21.172, 6.871, 23.599], [-12.684, 8.553, 23.599], [-15.513, 10.234, 23.599], [-18.342, 11.916, 23.599], [-21.172, 10.234, 23.599], [-12.684, 11.916, 23.599], [-15.513, 13.598, 23.599], [-18.342, 5.189, 23.599], [-21.172, 13.598, 23.599], [-12.684, 5.189, 23.599]]}, "structure_relaxed_by_DFT": {"cell_angstrom": [[0.0, 10.09, 0.0], [-11.317, 0.0, 0.0], [0.0, 0.0, 29.099]], "elements": ["O", "O", "Hf", "Hf", "Hf", "Hf", "O", "O", "O", "O", "O", "O", "O", "O", "O", "O", "O", "O", "Hf", "Hf", "Hf", "Hf", "O", "O", "O", "O", "Hf", "Hf", "Hf", "Hf", "O", "O", "O", "O", "O", "O", "O", "O", "O", "O", "O", "O", "Hf", "Hf", "Hf", "Hf", "O", "O", "O", "O", "Hf", "Hf", "Hf", "Hf", "O", "O", "O", "O", "O", "O", "O", "O", "O", "O", "O", "O", "Hf", "Hf", "Hf", "Hf", "O", "O", "O", "O", "Hf", "Hf", "Hf", "Hf", "O", "O", "O", "O", "O", "O", "O", "O", "O", "O", "O", "O", "Hf", "Hf", "Hf", "Hf", "O", "O", "Hf", "Hf", "Hf", "Hf", "Hf", "Hf", "Hf", "Hf", "Hf", "Hf", "Hf", "Hf", "Hf", "Hf", "Hf", "Hf", "Hf", "Hf", "Hf", "Hf", "Hf", "Hf", "Hf", "Hf", "Hf", "Hf", "Hf", "Hf", "Hf", "Hf", "Hf", "Hf", "Hf", "Hf", "Hf", "Hf", "Hf", "Hf", "Hf", "Hf", "Hf", "Hf", "Hf", "Hf", "Hf", "Hf", "Hf", "Hf"], "positions_angstrom": [[-1.118, 0.884, 5.508], [-1.118, 5.929, 5.508], [-11.105, 2.067, 6.302], [-11.105, 7.112, 6.302], [-5.376, 0.134, 6.146], [-5.376, 5.179, 6.146], [-6.917, 1.157, 5.5], [-6.917, 6.202, 5.5], [-3.79, 1.349, 6.277], [-3.79, 6.394, 6.277], [-3.675, 3.916, 6.505], [-3.675, 8.96, 6.505], [-9.489, 0.938, 6.467], [-9.489, 5.983, 6.467], [-9.478, 3.449, 6.583], [-9.478, 8.494, 6.583], [-6.132, 3.438, 6.861], [-6.132, 8.482, 6.861], [-7.842, 2.287, 6.874], [-7.842, 7.332, 6.874], [-2.191, 0.112, 7.008], [-2.191, 5.156, 7.008], [-0.951, 3.43, 7.223], [-0.951, 8.475, 7.223], [-5.636, 0.897, 7.959], [-5.636, 5.942, 7.959], [-4.301, 2.605, 7.928], [-4.301, 7.65, 7.928], [-9.731, 9.933, 8.193], [-9.731, 4.888, 8.193], [-0.27, 0.979, 8.012], [-0.27, 6.024, 8.012], [-8.145, 1.214, 8.583], [-8.145, 6.259, 8.583], [-8.065, 3.75, 8.79], [-8.065, 8.795, 8.79], [-2.804, 1.268, 8.686], [-2.804, 6.312, 8.686], [-2.764, 3.77, 8.994], [-2.764, 8.815, 8.994], [-10.512, 3.242, 9.258], [-10.512, 8.287, 9.258], [-1.077, 2.526, 9.221], [-1.077, 7.571, 9.221], [-6.578, 0.004, 9.523], [-6.578, 5.049, 9.523], [-5.469, 3.215, 9.529], [-5.469, 8.26, 9.529], [-9.97, 0.706, 10.165], [-9.953, 5.744, 10.27], [-8.805, 2.464, 10.279], [-8.823, 7.529, 10.289], [-2.946, 0.059, 10.537], [-2.954, 5.07, 10.562], [-4.84, 0.761, 10.531], [-4.877, 5.75, 10.585], [-1.235, 1.242, 10.807], [-1.275, 6.252, 10.766], [-1.257, 3.76, 11.202], [-1.226, 8.814, 11.05], [-7.282, 1.245, 10.99], [-7.321, 6.262, 11.115], [-7.204, 3.745, 11.29], [-7.26, 8.798, 11.24], [-3.725, 3.436, 11.905], [-3.724, 8.525, 11.694], [-5.605, 2.44, 11.579], [-5.575, 7.541, 11.554], [-11.01, -0.02, 11.757], [-11.045, 5.029, 11.839], [-9.744, 3.373, 11.843], [-9.859, 8.307, 11.83], [-3.015, 0.884, 12.536], [-3.095, 5.978, 12.492], [-1.917, 2.561, 12.872], [-1.942, 7.657, 12.646], [-7.481, 9.918, 12.98], [-7.474, 4.97, 12.966], [-9.242, 0.79, 12.67], [-9.324, 5.709, 13.116], [-5.86, 1.05, 13.099], [-5.822, 6.158, 13.293], [-5.924, 3.544, 13.493], [-5.827, 8.61, 13.307], [-0.333, 1.257, 13.294], [-0.476, 6.366, 13.193], [-0.241, 3.748, 13.679], [-0.374, 8.929, 13.573], [-8.332, 3.452, 14.62], [-8.39, 8.482, 14.123], [-9.927, 2.42, 13.667], [-10.157, 7.493, 13.765], [-4.296, 9.881, 13.633], [-4.278, 4.787, 13.57], [-2.74, 3.628, 14.574], [-2.971, 8.35, 14.206], [-17.332, 6.65, 15.615], [-20.167, 8.903, 16.102], [-11.518, 6.896, 16.419], [-14.557, 8.714, 16.201], [-17.174, 10.384, 16.358], [-20.392, 12.022, 16.35], [-11.695, 10.252, 15.345], [-14.546, 11.898, 16.123], [-17.622, 13.526, 15.662], [-20.18, 5.195, 15.982], [-11.936, 13.776, 15.771], [-14.735, 5.097, 16.305], [-15.502, 6.962, 18.49], [-18.186, 8.469, 18.413], [-20.897, 6.945, 18.548], [-12.535, 8.746, 18.448], [-15.326, 10.323, 18.624], [-18.333, 12.067, 18.488], [-21.138, 10.226, 18.574], [-12.458, 11.974, 18.361], [-15.531, 13.473, 18.477], [-18.141, 5.192, 18.344], [-21.214, 13.863, 18.466], [-12.687, 5.139, 18.494], [-17.373, 6.924, 20.978], [-20.202, 8.605, 20.978], [-11.714, 6.924, 20.978], [-14.544, 8.605, 20.978], [-17.373, 10.287, 20.978], [-20.202, 11.968, 20.978], [-11.714, 10.287, 20.978], [-14.544, 11.968, 20.978], [-17.373, 13.65, 20.978], [-20.202, 5.242, 20.978], [-11.714, 13.65, 20.978], [-14.544, 5.242, 20.978], [-15.487, 6.924, 23.491], [-18.316, 8.605, 23.491], [-21.145, 6.924, 23.491], [-12.657, 8.605, 23.491], [-15.487, 10.287, 23.491], [-18.316, 11.968, 23.491], [-21.145, 10.287, 23.491], [-12.657, 11.968, 23.491], [-15.487, 13.65, 23.491], [-18.316, 5.242, 23.491], [-21.145, 13.65, 23.491], [-12.657, 5.242, 23.491]]}, "notes_on_the_results": {"warnings": ["The ceramic's top, from which the height is taken, is at its highest O, and 0.33 Å above the bare face's. Of the atoms in its outer 1 Å, 4 of 11 O have risen by 0.15 to 0.33 Å, 3 of 4 Hf have risen by 0.10 to 0.17 Å and 2 of 11 O have sunk by 0.11 to 0.17 Å. The rest have kept their heights within 0.1 Å."]}, "run_times": ["search of a film's placings with PET-MAD (144 atoms): 120 s on 16 vCPUs (AMD EPYC).", "r²SCAN+rVV10 relaxation of a slab, 5 runs (48 to 144 atoms): 37 to 2,347 s each on 16 vCPUs (AMD EPYC, Intel Xeon).", "r²SCAN+rVV10 levels of a slab (144 atoms): 205 s on 16 vCPUs (Intel Xeon)."]}